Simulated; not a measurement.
{"formula": "Ge0.867Hg0.133Te", "space_group": "R3m", "property": "random alloy", "of": {"alloy": "Ge1-xHgxTe", "x": 0.133}, "method": {"name": "r²SCAN+rVV10 on a special quasirandom cell of 60 atoms, at 0 K and without the entropy of mixing", "program": "Our DFT code, and icet 4.0 for the arrangement", "known_error": "We have no test on such alloys, and in our tests on eight alloys of two metals, the mixing energy missed the measured or fitted one by 17 meV per atom on average, and by 48 in Cu–Au."}, "notes": ["Neither end member was found to have moments, and the cell was calculated without spin.", "The cell holds only 4 Hg atoms, so it is a rough stand-in for a random alloy.", "The distances are means over each shared site's 6 nearest atoms.", "Our list of phases has no other structure of this formula, so none was compared."], "caution": "Some of these results are doubtful; see the notes after them.", "values": {"mixing_energy_meV_per_atom": 6.0, "interaction_parameter_eV_per_shared_site": 0.104, "formation_energy_eV_per_atom": -0.042, "density_g_per_cm3": 6.61, "volume_Å3_per_atom": 27.29, "volume_above_vegards_law_percent": 0.3, "mean_nearest_neighbour_distances_Å": {"Ge–Te": 3.02, "Hg–Te": 3.1}}, "structure": {"cell": {"a": 4.184, "c": 10.804}, "sites": [[{"Ge": 0.867, "Hg": 0.133}, "3a", 0, 0, 0], ["Te", "3a", 0, 0, 0.469]], "relaxed_in": "r²SCAN+rVV10", "starting_structure": "one between the relaxed GeTe and HgTe, both begun in the structure of GeTe, which is a calculated one from the Materials Project"}, "ground_state": {"method": "r²SCAN+rVV10", "program": "our DFT code", "energy_above_hull_meV_per_atom": 39}, "repeats": [{"of": "a random alloy's supercell", "report": ["VASP and our DFT code each calculated the alloy's cell and its end members' again in r²SCAN+rVV10, with the atoms held. The cell had fewer k-points than for its values, whose error the two codes share.", "VASP's mixing energy is 0.2 meV per atom lower, and its forces on the cell differ by up to 0.02 eV/Å."], "run_times": {"this_calculation": ["Our DFT code, r²SCAN+rVV10 single point (60 atoms, 3×3×3 k-mesh): 1.7 min on 16 vCPUs (AMD EPYC).", "Our DFT code, r²SCAN+rVV10 single point, 2 runs (2 atoms): 7 s (9×9×9 k-mesh) and 8 s (16×16×16 k-mesh) on 4 vCPUs (AMD EPYC)."]}}], "notes_on_the_results": {"notes": ["The cell has no gap in r²SCAN+rVV10, so HSE06 wasn't run.", "By a learned potential, HgTe would distort in this structure and gain 65 meV per atom. Its energy and volume leave that out, while the alloy's cell was free to distort, so the mixing energy may be too low, and the departure from Vegard's law may be the distortion's.", "Among measured and predicted phases the hull is of GeTe (R-3m) and HgTe (F-43m), and lies 33 meV per atom below the end members in this structure, from which the mixing energy is taken.", "The mixing energy takes the end members on their usual meshes, and would be 5.0 meV per atom with them on the cell's own k-points. In our tests on small cells of metals, the k-points left errors of up to 4 meV per atom in the mixing energy.", "The structure is the supercell's average, in GeTe's symmetry, and the atoms lie up to 0.32 Å from its sites. A learned potential took the relaxation's first steps, and DFT finished it.", "The formation energy is relative to diamond Ge, solid Hg and trigonal Te."]}, "run_times": {"this_property": ["Our DFT code, r²SCAN+rVV10 single point, 9 runs (2 atoms): from 4 s (196 k-points, spin-polarised) to 35 s (1,920 k-points) on 4 vCPUs, summing to 97 s.", "Our DFT code, r²SCAN+rVV10 single point (60 atoms, 4×4×4 k-mesh): 5.0 min on 16 vCPUs (AMD EPYC).", "Our DFT code, r²SCAN+rVV10 relaxation, 6 runs (2 atoms): from 7 s (7×7×7 k-mesh, 8 steps) to 25 s (12×12×12 k-mesh, 6 steps) on 4 vCPUs, summing to 75 s.", "Our DFT code, r²SCAN+rVV10 relaxation (60 atoms, 3×3×3 k-mesh, 6 steps): 5.4 min on 16 vCPUs (AMD EPYC).", "Our DFT code, r²SCAN+rVV10 single point with band energies, 4 runs (2 atoms): from 7 s (432 k-points, bands at 11 k-points) to 11 s (432 k-points, bands at 249 k-points) on 4 vCPUs, summing to 33 s.", "Our DFT code, r²SCAN+rVV10+SOC single point with band energies (2 atoms, 6×6×6 k-mesh, bands at 10 k-points): 8 s on 4 vCPUs (Intel Xeon Platinum 8259CL).", "The learned potential PET-MAD, first guess at the structure, which DFT may not use (2 atoms): 8 s on 4 vCPUs (AMD EPYC).", "The learned potential PET-MAD, relaxations of the shaken end members, with the choice of their supercell (60 atoms): 1.8 min on 4 vCPUs (Intel Xeon).", "icet and the learned potential PET-MAD, search for a special quasirandom structure, and its relaxation to start DFT from (60 atoms): 34 s on 4 vCPUs (Intel Xeon).", "Together these used 3.2 vCPU-hours.", "Of these, the runs added for a random alloy's supercell (methods run: r²SCAN+rVV10, a learned potential) used 3.2 vCPU-hours.", "A calculation may also rest on runs that weren't added for it.", "Its runs, timed or not, include those on its pure end members."]}}